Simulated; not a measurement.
{"formula": "SrSnS3", "space_group": "Pnma", "property": "large polarons", "method": {"name": "r²SCAN, by Fröhlich's model and Feynman's solution of it, from the band masses, the Born charges and the vibrations at Γ", "program": "dft", "known_error": "In our tests on six simple semiconductors and halides, the electrons' coupling lay within 20% of the value that follows from measurements in five (listed by Devreese, arXiv:cond-mat/0004497) and was half of it in CuCl (whose measured phonon we took from memory), and holes, edges of d or f bands and compounds of Pb, Bi or Po weren't tested."}, "notes": ["Spin–orbit coupling is left out. Where an edge is made of the levels of Sn, other than s levels, it can change that carrier's mass severalfold, and the other values change with the mass.", "Masses are in electron masses, at the polar phonons' energy from each band edge, and α is the Fröhlich coupling. The model leaves out short-range forces, which can trap a carrier whatever its α.", "Here k is in the reciprocal vectors of the cell that is given.", "The remaining notes are on the crystal's structure and ground state.", "The gap in r²SCAN is typically 20 to 30% too narrow, by our tests."], "caution": "Some of these results are doubtful; see the notes after them.", "structure": {"cell": {"a": 8.336, "b": 3.888, "c": 14.179}, "sites": [["Sr", "4c", 0.0754, 0.25, 0.1769], ["Sn", "4c", 0.3278, 0.25, 0.9422], ["S", "4c", 0.2039, 0.25, 0.785], ["S", "4c", 0.3472, 0.25, 0.5047], ["S", "4c", 0.4737, 0.25, 0.1043]], "relaxed_in": "r²SCAN", "starting_structure": "a calculated one from the Materials Project"}, "values": {"electron_frohlich_coupling": 1.42, "electron_polaron_binding_meV": 47, "electron_polaron_mass_m_e": 0.84, "hole_frohlich_coupling": null, "hole_polaron_binding_meV": null, "hole_polaron_mass_m_e": null, "mean_longitudinal_polar_phonon_meV": 33}, "ground_state": {"method": "r²SCAN", "program": "dft", "energy_above_hull_meV_per_atom": 4, "magnetic_order": "none"}, "notes_on_the_results": {"notes": ["ε∞ is 7.06 and ε₀ is 17.0, and 1/ε∞ − 1/ε₀, as a mean over directions, is 0.0824. The longitudinal polar modes that screen most lie between 23 and 42 meV.", "Electrons, at a point near k = (0.27, 0, 0): the conductivity mass is 0.62, and α uses ⟨√m⟩² = 0.69. Summed over the polar modes, α is 1.42, and with a mean phonon of 32 meV the length √(ħ/2mω) is 13.1 Å. The polaron is bound by 46.7 meV, and its mass is 0.84. With the band's anisotropy, the coupling adds to the polaron's mass, to first order, as α = 1.64 would in a round band. By direction and band, the masses run from about 0.32 to 1.4 or more, so one mass stands for them only roughly.", "Holes, at a point near k = (0, 0.18, 0.11): by our interpolation, one of their bands is flat, or curves the other way, in some direction, so no mass is given, and the model isn't applied.", "Each band within 0.12 eV of an edge is calculated out to 0.4 Å⁻¹ from it, and interpolated smoothly between the calculated directions. The conductivity mass is from the carriers' mean squared speed in those bands, by Boltzmann's weights. Their kT is set to two fifths of the phonons' energy, so that a parabolic band's current would be carried at that energy.", "For the coupling and the range of masses, a band is taken as a parabola in each direction, which understates α and the polaron's mass where it flattens further out. Where it doesn't reach the phonons' energy, the parabola is fitted where it comes nearest to that, and is rough. In the coupling, a split-off band counts by its Boltzmann factor at 300 K, or is left out if it's over 0.04 eV away and flat in some direction. A polaron's mass is the conductivity mass times the factor that Feynman's whole solution gives for the ellipsoid that best fits its band.", "With so narrow a calculated gap, ε∞ and a light band's mass can be far off, and the polarons' values with them."]}, "run_times": {"this_property": ["r²SCAN DFPT Γ-point phonons, permittivity and Born charges with their ground state (20 atoms, 60 k-points, further k-points of its own for the field's response): 1.7 min on 16 vCPUs (AMD EPYC).", "r²SCAN single point with band energies, 2 runs (20 atoms, 24 k-points): 21 s (bands at 99 k-points) and 32 s (bands at 204 k-points) on 16 vCPUs (AMD EPYC).", "r²SCAN single point with band energies, 3 runs (20 atoms, 24 k-points): from 12 s (bands at 1 k-point) to 26 s (bands at 12 k-points) on 4 vCPUs (AMD EPYC), summing to 55 s.", "r²SCAN single point with band energies (20 atoms, 24 k-points, bands at 204 k-points): 5.5 min on 4 vCPUs (Intel Xeon).", "Together these used 67 vCPU-minutes."]}}